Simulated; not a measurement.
{"formula": "Sr2Mn(OH)6", "space_group": "P2_1/c", "property": "magnetocrystalline anisotropy and orbital moments", "method": {"name": "r²SCAN with spin–orbit coupling, in the projected form, by second variation, without the spins' canting", "program": "dft", "known_error": "On insulators with first-row d³ or high-spin d⁵ ions in our tests, it missed the measured anisotropy by up to 0.35 meV per magnetic atom. On eight of those in the DFT code, second variation missed by up to 0.13 meV, which was half of that crystal's measured value, and gave the wrong sign for one with a tiny anisotropy. r²SCAN has no unique form for spins that can tilt. On 60 random magnets with small cells, in the DFT code but with older PAW data and coarser k-meshes, the spin–orbit part in its multicollinear form, which we trust less, differed from the projected form's by a median of 21%, and had the other sign for 6."}, "notes": ["These values belong to the calculated collinear order, which may well not be the real one, and another order would have others.", "Spin–orbit coupling is added to the collinear state by second variation. In r²SCAN the spin moments within atomic spheres are Mn ±4.17 μB. This calculation leaves out the U, so its moments and gap differ from the ground state's. Without spin–orbit coupling, and on a rough k-mesh, the gap is about 2.3 eV.", "The anisotropy is for 0 K, and includes the dipolar energy. We haven't tested the orbital moments against measurements.", "The remaining notes are on the crystal's structure and ground state.", "In our tests on oxides of divalent Mn or Ni, the gap in r²SCAN with a U was mostly too narrow, by up to 1.8 eV.", "r²SCAN+U can choose the wrong magnetic order, or give one to a crystal that really has none."], "caution": "Some of these results are doubtful; see the notes after them.", "structure": {"cell": {"a": 5.802, "b": 6.238, "c": 9.996, "beta": 125}, "sites": [["Sr", "4e", 0.2799, 0.0744, 0.747], ["Mn", "2a", 0, 0, 0], ["O", "4e", 0.1428, 0.0354, 0.2546], ["O", "4e", 0.229, 0.711, 0.0532], ["O", "4e", 0.3812, 0.2081, 0.0577], ["H", "4e", 0.2947, 0.5673, 0.8146], ["H", "4e", 0.309, 0.6996, 0.9914], ["H", "4e", 0.287, 0.1856, 0.4713]], "relaxed_in": "r²SCAN+U (U = 1.7 eV on Mn)", "starting_structure": "a measured one from the Crystallography Open Database"}, "values": {"anisotropy_constant_MJ_per_m3": 0.0096, "anisotropy_energy_meV_per_magnetic_atom": 0.0089, "easy_axis": "b", "hard_axis": "[1 0 0.56]", "direction_is_clear_of_the_known_error": false, "orbital_moments_μB": {"spins along b": {"Mn": 0.002}, "spins along [3 0 −2]": {"Mn": 0.002}}}, "ground_state": {"method": "r²SCAN+U", "program": "dft", "energy_above_hull_meV_per_atom": 0, "magnetic_order": "antiferromagnetic"}, "notes_on_the_results": {"notes": ["In the calculated order, spins are parallel out to 5.80 Å, and opposed in all of the Mn–Mn pairs at 5.89 Å and in all at 5.92 Å. The real crystal's pattern can be another.", "The easiest direction comes out as b. Spins along [3 0 −2] cost 0.0089 meV per magnetic atom more, and along [1 0 0.56], the hardest, 0.0278. The barrier between the first two is K = 0.0096 MJ/m³. K is less than semilocal functionals usually miss by in an insulator, so which direction is easier isn't settled.", "In meV per magnetic atom, the energy along [3 0 −2] less that along b is made of +0.0049 from spin–orbit coupling in second variation and +0.0040 from the dipolar fields between the atoms (without a sample's shape). Half the change in each element's spin–orbit energy is Sr +0.0024, Mn +0.0056, O −0.0028, H +0.0000. That splits what two elements cause together equally between them, and would add up to the first part if second order were exact.", "Orbital moments are means over a site's atoms, projected on orthogonalised (Löwdin) atomic orbitals, in second variation, and positive where parallel to the atom's spin.", "The dipolar part is summed over the spin density of the run without spin–orbit coupling. It leaves out each atom's field on itself, taking an atom to be all the points that lie nearest to it. With touching spheres as the atoms, it would be −0.0006 meV per magnetic atom, in place of +0.0040.", "In its projected form, r²SCAN sees the spin density only along the direction that is being tested, so a tilt of the spins away from that direction has no exchange field. Symmetry lets the spins cant when they lie along some of these directions. The projected form leaves out the energy of that canting, which can exceed the whole anisotropy, and reverse its sign. Second variation in the multicollinear form, which includes canting but can also give an ion a false anisotropy, above all one of spin ½, would make the whole energy along [3 0 −2] less that along b +0.0180 meV per magnetic atom, in place of +0.0089.", "The finest k-mesh has 288 points, with a smearing of 0.05 eV. The directions are compared by their free energies at that smearing. The PAW data and the cutoff, of 594 eV, are the defaults of the DFT code."]}, "run_times": {"this_property": ["r²SCAN single point (30 atoms, 36 k-points, spin-polarised): 32 s on 4 vCPUs (Intel Xeon).", "NumPy and SciPy, dipolar sum over the spin density: 27 s on 4 vCPUs (Intel Xeon).", "r²SCAN single point with force-theorem magnetic anisotropy, continued from the converged state, 2 runs (30 atoms, 36 k-points, 288-point k-mesh for the non-self-consistent bands, spin-polarised): 4.8 to 5.8 min each on 4 vCPUs (Intel Xeon).", "Together these used 47 vCPU-minutes."]}}